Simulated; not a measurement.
{"molecule": "SiHMe2Cl", "what": "The cross section and rate for the ionisation of chlorodimethylsilane by electrons, with its polarisability, in the gas", "formula": "C2H7ClSi", "ligands": {"Me": "methyl"}, "about": "Each species is calculated as one molecule in vacuum, in its lowest form found. Molecules are chosen to fill series, and some have never been made.", "series": ["The ions of SiHClX2, in the gas", "The ions of SiHMeₙCl, in the gas"], "method": {"structure": "The lowest form found of the neutral, a singlet, from starts that the learned potential OrbMol-v2 proposed. It was relaxed in ωB97X-D3(BJ), in PySCF.", "cross_section": "The binary-encounter-Bethe (BEB) model of Kim and Rudd (Phys. Rev. A 50, 3954), a formula with no fitted constant, on the binding and kinetic energies of Hartree–Fock orbitals from PySCF 2.15.1. Those are in def2-TZVP. The level with the largest share (96%) of the orbital that ωB97X-D3(BJ)'s ion lacks is moved to ωB97M-V's vertical ionisation energy, as is any that lies above that, and the others keep Hartree–Fock's energies, which are often too deep. The rates depend strongly on those levels, so they're rougher than the peak. It's the total over all the ions that a collision gives, but leaves out excitation followed by autoionisation. Orbitals of like energies are listed together. Atoms beyond Ne have that basis uncontracted, and SBKJC core potentials, after Huo and Kim (Chem. Phys. Lett. 319, 576). Ionisation from those cores is left out.", "on_G₀W₀'s_levels": "The same sum, on ωB97X-D3(BJ)'s orbitals in that basis, with their binding energies from PySCF's G₀W₀ (density-fitted, by analytic continuation), and with no level moved. Each estimates a band of the photoelectron spectrum, without spin–orbit coupling, though beyond about 20 eV a real band often breaks up into satellites. Levels that DFT puts deeper than 40 eV only keep DFT's energies, and are marked so. A level's make-up is Löwdin's, in the free atoms' orbitals.", "dipole_and_polarisability": "ωB97M-V without its VV10 term, in PySCF, with all electrons in x2c-TZVPPall and diffuse functions. The polarisability is the electronic part alone, from the dipole in small static fields."}, "checks_against_measurements": ["On 13 measured peak cross sections of main-group molecules (etchants, CO2 and halides of Si, Ga, Ge and Sn), BEB on Hartree–Fock's levels is off by a mean of 1.54 Å² (20.6%), and it misses the limits that were set beforehand (20% in values, 50% in their differences, and 85% of those with the right sign). Its mean signed error is -9.8%, and its largest is 3.71 Å². Its differences between related molecules are 38% off, and 10 of the 11 that are clearly not zero have the right sign. On those 13, BEB on G₀W₀'s levels is off by 22.7%, and misses the limits too. On 7 more (alcohols, oxides of nitrogen and C2H2), which are too few to judge, the two are off by 12.5% and 20.6%, or 16.1% and 19.5% with a rough value for SiMe4.", "The rates, and the cross sections away from the peak, aren't checked.", "On 240 measured photoelectron bands up to 20 eV, of 50 small closed-shell molecules with no metal (matched in order), G₀W₀ is off by a mean of 0.24 eV (1.6%) and at most 1.0 eV, which passes the limit of 3% that was set beforehand. On 58 measured first bands of closed shells, many with heavy atoms, G₀W₀ is off by a mean of 0.15 eV (1.3%) and at most 0.5 eV, which passes the limit of 3% that was set beforehand. Radicals' aren't checked.", "On 16 measured polarisabilities (of hydrides, halides, three metallocenes and OsO4), ωB97M-V is off by a mean of 0.31 Å³ (3.6%), which passes the limit of 6% that was set beforehand, as do its trends. It had no case like this one, so this counts as unchecked."], "vertical_ionisation_energy_eV": {"ωB97M-V": 10.81, "PBE0-D3(BJ)": 10.52, "r²SCAN-D4": 10.34, "B2GP-PLYP-D3(BJ)": 10.78, "CCSD(T)": 10.97}, "Hartree–Fock_orbitals_[binding_eV,kinetic_eV,electrons]": [[11.7, 27.4, 2, "moved to the ionisation energy"], [11.8, 23.5, 2], [13.3, 23.4, 4], [13.6, 23.3, 2], [15.2, 25.5, 4], [15.8, 23.2, 4], [18.3, 16.7, 2], [25.6, 33.2, 2], [26.3, 29.9, 2], [29.5, 14.0, 2], [305.1, 435.8, 4]], "BEB_cross_section_Å²": {"12 eV": 0.162, "15 eV": 1.21, "20 eV": 4.15, "30 eV": 8.33, "50 eV": 11.6, "70 eV": 12.2, "100 eV": 11.7, "200 eV": 9.07, "500 eV": 5.2, "1000 eV": 3.12}, "its_peak": {"eV": 70, "Å²": 12.2}, "BEB_rate_coefficient_for_Maxwellian_electrons_m³_per_s": {"kT = 2 eV": {"value": 1.8e-16, "with_the_methods'_highest_and_lowest_ionisation_energies": [1.7e-16, 2e-16]}, "kT = 3 eV": {"value": 1.8e-15, "with_the_methods'_highest_and_lowest_ionisation_energies": [1.8e-15, 2e-15]}, "kT = 5 eV": {"value": 1.4e-14, "with_the_methods'_highest_and_lowest_ionisation_energies": [1.4e-14, 1.5e-14]}, "kT = 10 eV": {"value": 8.1e-14, "with_the_methods'_highest_and_lowest_ionisation_energies": [8e-14, 8.3e-14]}}, "on_G₀W₀'s_levels": {"G₀W₀_levels_[binding_eV,kinetic_eV,electrons,make-up]": [[11.1, 27.8, 2, "53% Cl 3p, 36% C 2p"], [11.3, 23.8, 2, "58% Cl 3p, 22% H 1s"], [12.5, 24.9, 2, "40% Cl 3p, 36% C 2p"], [12.8, 23.2, 4, "46% Cl 3p"], [14.5, 25.9, 4, "58% C 2p, 35% H 1s"], [15.0, 23.3, 4, "53% C 2p, 31% H 1s"], [17.0, 17.2, 2, "27% Si 3s, 25% C 2p"], [22.7, 34.1, 2, "52% C 2s, 37% H 1s"], [23.2, 30.1, 2, "48% C 2s, 33% H 1s"], [25.0, 14.0, 2, "79% Cl 3s"], [279.2, 435.4, 4, "99% C 1s", "DFT's"]], "BEB_cross_section_Å²": {"12 eV": 0.18, "15 eV": 1.54, "20 eV": 4.88, "30 eV": 9.44, "50 eV": 12.8, "70 eV": 13.3, "100 eV": 12.7, "200 eV": 9.77, "500 eV": 5.57, "1000 eV": 3.33}, "its_peak": {"eV": 68, "Å²": 13.4}, "BEB_rate_coefficient_for_Maxwellian_electrons_m³_per_s": {"kT = 2 eV": 2.1e-16, "kT = 3 eV": 2.2e-15, "kT = 5 eV": 1.6e-14, "kT = 10 eV": 9.2e-14}, "agreement": "Its first level, at 11.13 eV, is 3% above ωB97M-V's vertical ionisation energy without its spin–orbit shift. Its peak is 9% above that on Hartree–Fock's levels, and its rate at kT = 3 eV is 20% above theirs."}, "in_ωB97M-V": {"dipole_moment_D": 2.08, "mean_polarisability_Å³": 9.82}, "atoms_in_ωB97X-D3(BJ)_Å": "Si 0.000 0.000 0.000; H -1.429 0.155 -0.361; C 0.729 1.631 0.517; H 0.699 2.343 -0.314; H 0.172 2.058 1.355; H 1.770 1.506 0.826; C 0.948 -0.794 -1.390; H 1.991 -0.948 -1.103; H 0.926 -0.157 -2.279; H 0.517 -1.763 -1.650; Cl 0.055 -1.276 1.628", "run_times": ["ωB97X-D3(BJ) relaxations of a neutral species, with its vibrations, and its single points in four functionals and with spin–orbit coupling, and its ions at that structure, its Hartree–Fock orbitals and its dipole in small fields, in PySCF (11 atoms): 479 s on 4 vCPUs (AMD EPYC).", "ωB97X-D3(BJ) single points of a neutral and its cation, with the neutral's Hartree–Fock orbitals and G0W0 levels, in PySCF (11 atoms): 51 s on 4 vCPUs (AMD EPYC)."]}